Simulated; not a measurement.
{"formula": "IrTe2Cl", "space_group": "R3m", "property": "Bader charges", "method": {"name": "r²SCAN+rVV10, with Bader's analysis of the density", "program": "our DFT code", "known_error": "In our tests on over 100 crystals, our DFT code's and VASP's mean charges of an element differed by 0.01 e in the median, and by about 0.3 e at most, in perchlorates, where our DFT code's match a calculation with all the electrons."}, "notes": ["Sites are numbered by element in the order of the structure's list, and are given only where an element's atoms differ by 0.05 e or more.", "A Bader charge is not an oxidation state: in a salt it's usually smaller, and in an alloy it also counts how the atoms share the space.", "Our own script averages the atoms' charges, and gives any maximum of the density on a bond between two like atoms of a non-metal or metalloid to those atoms.", "The values leave out spin–orbit coupling.", "The remaining notes are on the crystal's structure and ground state.", "Without spin–orbit coupling, a narrow gap in r²SCAN+rVV10 of a compound of Sb, Te, Hg or Tl can be too wide as well as too narrow.", "With spin–orbit coupling a gap in r²SCAN+rVV10 is usually too narrow, so it needn't be nearer the real one than the gap without."], "caution": "The crystal's structure or ground state is in some doubt; see the notes after the results.", "structure": {"cell": {"a": 4.051, "c": 23.556}, "sites": [["Ir", "3a", 0, 0, 0], ["Te", "3a", 0, 0, 0.2722], ["Te", "3a", 0, 0, 0.7119], ["Cl", "3a", 0, 0, 0.8139]], "relaxed_in": "r²SCAN+rVV10", "starting_structure": "a calculated one from the Alexandria database"}, "values": {"mean_charges_e": {"Ir": -0.4, "Te": 0.44, "Cl": -0.48}, "charges_of_unlike_sites_e": {"Te1": 0.16, "Te2": 0.73}, "mean_basin_volumes_Å3": {"Ir": 21.1, "Te": 28.1, "Cl": 34.2}}, "ground_state": {"method": "r²SCAN+rVV10", "program": "our DFT code", "energy_above_hull_meV_per_atom": 150, "magnetic_order": "none"}, "notes_on_the_results": {"notes": ["The remaining notes are on the crystal's structure and ground state.", "The crystal's relaxation moved far from the starting structure.", "The crystal's relaxation began in space group Cm with 4 atoms in the primitive cell, and ended within 0.03 Å of the higher symmetry of space group R3m.", "The crystal lies 150 meV per atom above another structure of this formula, one from our own calculations in space group Pca2_1."]}, "run_times": {"this_property": ["Our DFT code, r²SCAN+rVV10 single point with Bader charges (4 atoms, 324 k-points): 28 s on 4 vCPUs (Intel Xeon)."]}}